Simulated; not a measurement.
{"formula": "Ti2WSn", "space_group": "P4/mmm", "property": "orbital make-up of the electronic states", "method": {"name": "r²SCAN, with Löwdin's projections of the states", "program": "our DFT code", "known_error": "In our tests on 61 crystals, our DFT code and VASP agreed within 0.05 eV on a centre and 1 point on a share nine times in ten, but another choice of orbitals often changes a share by 10 to 60% of itself, and typically moves a centre by 0.1 eV, or by 0.3 for an early metal's d and 0.7 for a metal's p."}, "notes": ["Our DFT code projects the states on free atoms' orbitals, made orthogonal by Löwdin's method, and our own script averages over energy, so counts and shares are approximate.", "A shell's centre is the mean energy of the middle 80% of its filled states, over all its element's atoms, and its marks are the means around their 10% and 90% points. Its count includes its share of the bonds, so a formally empty shell has one too.", "Energies are from the Fermi level, and states are counted down to −17 eV. A shell may have gaps between its marks, so its centre is a mean and needn't be a level. Weight in a distant band can pull a mark far out, and the centre too.", "Densities of states are of both spins, and are converged to about 5%, except beside narrow peaks and in dips. Those at the Fermi level are averaged over about 0.1 eV, so beside a steep edge they take in its tail.", "The rest of the states lies in shells that aren't named, such as most elements' outer s, or in no orbital, as between the atoms. Most metals' empty p shells aren't projected on, so their neighbours' counts and shares take in part of that weight.", "These states are calculated without spin–orbit coupling, which would split Sn 5p and W 5d."], "structure": {"cell": {"a": 4.426, "c": 3.48}, "sites": [["Ti", "2e", 0, 0.5, 0.5], ["W", "1a", 0, 0, 0], ["Sn", "1c", 0.5, 0.5, 0]], "relaxed_in": "r²SCAN", "starting_structure": "a calculated one from the Alexandria database"}, "values": {"filled_shells": {"Ti 3d": {"electrons_per_atom": 3.0, "centre_eV": -1.79, "lower_mark_eV": -4.3, "upper_mark_eV": -0.5}, "W 5d": {"electrons_per_atom": 5.1, "centre_eV": -1.88, "lower_mark_eV": -3.9, "upper_mark_eV": -0.8}, "Sn 5s": {"electrons_per_atom": 1.3, "centre_eV": -8.7, "lower_mark_eV": -9.9, "upper_mark_eV": -5.8}, "Sn 5p": {"electrons_per_atom": 3.1, "centre_eV": -3.61, "lower_mark_eV": -5.7, "upper_mark_eV": -1.4}}, "states_at_the_fermi_level_per_eV_per_atom": 0.37, "mean_states_per_eV_per_atom_in_ranges_from_the_fermi_level": {"−1.5 to 0 eV": 0.97, "−0.3 to 0 eV": 0.42, "0 to 0.3 eV": 0.47, "0 to 1.5 eV": 0.85}, "shares_at_the_fermi_level_percent": {"Ti 3d": 66, "W 5d": 19, "Sn 5p": 2, "the rest": 13}, "states_at_the_fermi_level_per_eV_per_atom_of_its_element": {"Ti 3d": 0.49, "W 5d": 0.28, "Sn 5s": 0.003, "Sn 5p": 0.025}}, "ground_state": {"method": "r²SCAN", "program": "our DFT code", "energy_above_hull_meV_per_atom": 73, "magnetic_order": "none"}, "notes_on_the_results": {"notes": ["Within 1.5 eV of the Fermi level the density of states, per eV and atom and averaged over about 0.1 eV, is highest (1.68) at −1.30 eV. It stays above half of that from −2.12 to −0.73 eV, which reaches beyond those 1.5 eV. Within 1.5 eV of the Fermi level it is lowest (0.33) at −0.05 eV."]}, "run_times": {"this_property": ["Our DFT code, r²SCAN single point with density of states (4 atoms, 640 k-points, 4,275-point k-mesh for the density of states): 28 s on 4 vCPUs (Intel Xeon)."]}}